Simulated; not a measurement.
{"formula": "LiCu2AsSe4", "space_group": "I-42m", "property": "orbital make-up of the electronic states", "method": {"name": "r²SCAN, with Löwdin's projections of the states", "program": "our DFT code", "known_error": "In our tests on 61 crystals, our DFT code and VASP agreed within 0.05 eV on a centre and 1 point on a share nine times in ten, but another choice of orbitals often changes a share by 10 to 60% of itself, and typically moves a centre by 0.1 eV, or by 0.3 for an early metal's d and 0.7 for a metal's p."}, "notes": ["Our DFT code projects the states on free atoms' orbitals, made orthogonal by Löwdin's method, and our own script averages over energy, so counts and shares are approximate.", "A shell's centre is the mean energy of the middle 80% of its filled states, over all its element's atoms, and its marks are the means around their 10% and 90% points. Its count includes its share of the bonds, so a formally empty shell has one too.", "Energies are from the valence-band top, and states are counted down to −12 eV, or −17 for As 4s, As 4p and Se 4p. A shell may have gaps between its marks, so its centre is a mean and needn't be a level. Weight in a distant band can pull a mark far out, and the centre too.", "The shares of the highest filled and the lowest empty state are means over any states that are degenerate with them. Those within 0.3 eV can differ, since a flatter band nearby can outweigh that state.", "The rest of the states lies in shells that aren't named, such as most elements' outer s, or in no orbital, as between the atoms. Most metals' empty p shells aren't projected on, so their neighbours' counts and shares take in part of that weight.", "These states are calculated without spin–orbit coupling, which would split Se 4p.", "The remaining notes are on the crystal's structure and ground state.", "r²SCAN puts Cu's and Ag's filled d levels too high, so such a compound's gap is typically 0.6 to 1.1 eV too narrow, and can close."], "structure": {"cell": {"a": 5.751, "c": 10.728}, "sites": [["Li", "2a", 0, 0, 0], ["Cu", "4d", 0, 0.5, 0.25], ["As", "2b", 0, 0, 0.5], ["Se", "8i", 0.2364, 0.2364, 0.3672]], "relaxed_in": "r²SCAN", "starting_structure": "a calculated one from the Alexandria database"}, "values": {"filled_shells": {"Cu 3d": {"electrons_per_atom": 9.7, "centre_eV": -2.13, "lower_mark_eV": -3.7, "upper_mark_eV": -0.9}, "As 4s": {"electrons_per_atom": 1.6, "centre_eV": -12.66, "lower_mark_eV": -15.6, "upper_mark_eV": -7.5}, "As 4p": {"electrons_per_atom": 2.8, "centre_eV": null, "lower_mark_eV": null, "upper_mark_eV": -2.4}, "Se 4p": {"electrons_per_atom": 4.7, "centre_eV": -3.44, "lower_mark_eV": -5.8, "upper_mark_eV": -0.8}}, "shares_within_0.3_eV_of_the_valence_band_top_percent": {"Se 4p": 55, "Cu 3d": 40, "As 4p": 1, "the rest": 3}, "shares_within_0.3_eV_of_the_conduction_band_bottom_percent": {"Se 4p": 67, "As 4s": 18, "Cu 3d": 9, "the rest": 6}, "shares_of_the_highest_filled_state_percent": {"Se 4p": 58, "Cu 3d": 37, "the rest": 5}, "shares_of_the_lowest_empty_state_percent": {"Se 4p": 54, "As 4s": 17, "Cu 3d": 2, "the rest": 27}}, "ground_state": {"method": "r²SCAN", "program": "our DFT code", "energy_above_hull_meV_per_atom": 11, "magnetic_order": "none"}, "notes_on_the_results": {"notes": ["Part of As 4p lies far down, among the s bands, which pull its lower mark down to −13.7 eV, and can pull its centre too, which comes out at −6.12 eV, so neither is given as a value."]}, "run_times": {"this_property": ["Our DFT code, r²SCAN single point with density of states (8 atoms, 6×6×6 k-mesh, 11×11×11 k-mesh for the density of states): 32 s on 16 vCPUs (Intel Xeon)."]}}